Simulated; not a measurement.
{"formula": "Cu2PdSnSe4", "space_group": "I-42m", "property": "Mössbauer parameters", "of": {"nucleus": "119Sn"}, "method": {"name": "r²SCAN", "program": "dft", "known_error": "In our tests its isomer shifts missed 27 measured ones by 0.12 mm/s on average, and its splittings were typically a quarter off, and too large for tin(II)."}, "notes": ["The parameters are for atoms at rest. Velocities are for the γ ray of 23.87 keV. The splitting has the sign of eQVzz, for the excited level's tabulated quadrupole moment Q of −132 mb (Stone, IAEA, INDC(NDS)-0833, 2021).", "The isomer shift is against CaSnO₃ or SnO₂, from the density at the nucleus by a straight line that is fitted to the measured shifts of 27 sites. How well it ranks similar crystals hasn't been tested.", "Spin–orbit coupling is left out, which can move the gradients at and beside Sn. In our tests it moved some heavy elements' by next to nothing, and Bi's in Bi₂Se₃ by over half."], "structure": {"cell": {"a": 5.686, "c": 11.402}, "sites": [["Cu", "4d", 0, 0.5, 0.25], ["Pd", "2a", 0, 0, 0], ["Sn", "2b", 0, 0, 0.5], ["Se", "8i", 0.2396, 0.2396, 0.137]], "relaxed_in": "r²SCAN", "starting_structure": "a calculated one from the Alexandria database"}, "values": {"sites": {"Sn": {"isomer_shift_mm_per_s": 2.13, "quadrupole_splitting_mm_per_s": 0.25, "Vzz_1e21_V_per_m2": -3.0, "asymmetry": 0, "Vzz_axis": "along c"}}}, "ground_state": {"method": "r²SCAN", "program": "dft", "energy_above_hull_meV_per_atom": 97, "magnetic_order": "none"}, "notes_on_the_results": {"notes": ["By Löwdin's projections, Sn's valence shell holds 1.41 s and 2.01 p electrons, of which the p orbital along the axis of Vzz holds 0.69 electrons, and the two across it 0.66 each on average. These counts move charge from anions to cations, so they compare only between sites with like neighbours, and to about 0.03 electron. In our tests an imbalance of under 0.2 electron followed the gradient poorly. In a few test crystals an s electron was worth about +3.6 mm/s of shift, and a p electron −0.4."]}, "run_times": {"this_property": ["r²SCAN single point with electric field gradients (8 atoms, 2,000 k-points): 24 s on 16 vCPUs (AMD EPYC).", "r²SCAN single point with electric field gradients (8 atoms, 1,024 k-points): 66 s on 4 vCPUs (Intel Xeon).", "r²SCAN single point (8 atoms, 432 k-points): 57 s on 4 vCPUs (Intel Xeon).", "Together these used 15 vCPU-minutes."]}}